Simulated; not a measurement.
{"formula": "Ru6CuP4", "space_group": "P-6m2", "property": "optical response and colour of a metal", "method": {"name": "r²SCAN", "program": "dft", "known_error": "In our tests on 21 metals, its reflectance near 633 nm missed the measured one by 4 percentage points in the median, but by 19 to 28 in copper, TiN and AuAl₂, and in an earlier test by 38 in VN."}, "notes": ["The spectrum is that of independent particles, without local fields or spin–orbit coupling. The free electrons' damping isn't calculated, but taken as 0.1 eV. The transitions between bands are smeared by 0.1 eV, and their lifetimes, which would smooth peaks and dips, are left out.", "A reflectance is a flat surface's at normal incidence, and the colour is that of its mirror reflection in daylight. They and ε are means over polarisations. The film is free-standing and has that mean ε, and the sunlight is AM1.5G. The sphere is far smaller than the wavelength, and a value for a range is a mean over photon energy.", "The lowest plasmon is taken as the first energy at which ε₁ rises through zero with an ε₂ under 2, or under 5 if that zero is sharp. The strongest peak of energy loss can lie far higher. Over 8 eV ε₁ often grazes zero, so the plasmon can be many eV wide, and another zero could have counted. Its energy hasn't been tested against measurement."], "structure": {"cell": {"a": 7.024, "c": 3.43}, "sites": [["Ru", "3j", 0.5389, 0.4611, 0], ["Ru", "3k", 0.1921, 0.8079, 0.5], ["Cu", "1a", 0, 0, 0], ["P", "1c", "1/3", "2/3", 0], ["P", "3k", 0.8176, 0.1824, 0.5]], "relaxed_in": "r²SCAN", "starting_structure": "a calculated one from the Alexandria database"}, "values": {"unscreened_plasma_energy_of_free_electrons_eV": 2.79, "least_unscreened_plasma_energy_over_polarisations_eV": 2.23, "polarisation_of_plasmon_and_onset": "along c", "lowest_plasmon_eV": 22.82, "interband_onset_eV": null, "reflectance_percent": {"450 nm": 49, "550 nm": 53, "633 nm": 56, "650 nm": 55}, "permittivity_at_633_nm": {"ε1": 3.8, "ε2": 27}, "interband_ε2": {"0.5 eV": 73, "0.75 eV": 52, "1 eV": 40, "1.25 eV": 33, "1.5 eV": 27, "2 eV": 26, "3 eV": 15, "5 eV": 12}, "colour_CIELAB": {"L*": 78, "a*": 1, "b*": 5, "C*": 5}, "sunlight_absorbed_by_an_opaque_piece_percent": 44, "daylight_through_a_10_nm_film_percent": 21, "width_of_hyperbolic_range_eV": 0.0, "absorption_of_a_small_sphere_in_water_um2_per_um3": {"400 to 700 nm": 13, "700 to 1350 nm": 4.6}, "mean_interband_ε2_from_800_to_2500_nm": 42}, "ground_state": {"method": "r²SCAN", "program": "dft", "energy_above_hull_meV_per_atom": 80, "magnetic_order": "none"}, "notes_on_the_results": {"notes": ["The free electrons' plasma energy is 2.79 eV (2.2 across c and 3.7 along c). The plasmon is given for light polarised along c, where the crystal conducts best. That polarisation's ε₁ first rises through zero at 1.00 eV, but with an ε₂ of 26 that is too damped to count as a plasmon. The lowest zero that is sharp, or has little loss, is the plasmon at 22.82 eV.", "Up to 8 eV, the mean ε₂ of the transitions between bands has local peaks of 80 at 0.4 eV and 16 at 4.2 eV. For light polarised along c, the ε₂ of the transitions between bands is already over 1 at 0.3 eV, the lowest energy that is looked at, so no onset is given. A clear window, in which it stays under 1 just above the plasmon, is looked for only where the plasmon lies under 5 eV.", "At 633 nm, by axis, ε is 2.2 + 30i across c and 7.1 + 19i along c. Depending on the polarisation, it reflects 59% across c and 49% along c, a contrast of 11 points by the unrounded values.", "The absorption of a small sphere of it in water has no strong, clear peak between 0.5 and 5 eV, but rises to 41 μm² per μm³ by 5 eV. The sphere's plasmon needs ε₁ near −3.5 and a small ε₂.", "From 0.3 eV, the lowest energy that is looked at, to 1.00 eV, ε₁ is negative for one polarisation and positive for another, and that is the widest of several such stretches. But to count as hyperbolic it has to be larger in size than ε₂ in both, and no such range is 0.05 eV wide. Within that stretch it comes nearest at 0.46 eV, where ε is 37 + 85i across c and −36 + 86i along c."]}, "run_times": {"this_property": ["r²SCAN single point with independent-particle optics (11 atoms, 468 k-points, 147 bands, k·p interpolation between the k-points): 1.7 min on 4 vCPUs (AMD EPYC)."]}}